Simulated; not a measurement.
{"material": "amorphous SiO₂/largely crystalline HfO₂ with an oxide layer of 75% Dy and 25% La", "family": "dipole layers between amorphous silica and largely crystalline hafnia", "design": {"dopant": "La", "codopant": "Dy", "share": 75}, "added_cations_1e14_per_cm2": {"Dy": 5.44, "La": 1.81}, "method": "Learned potentials made this structure. NEP89 quenched the two films, and PET-MAD relaxed them, and then, with every mass set to 25 u, melted the middle of the stack at 5000 K, held it at 3200 K for 4.5 ps, cooled it to 1400 K in 9 ps and then to 100 K, and relaxed it. r²SCAN in our DFT code at 500 eV (PAW, Γ point, dipole correction) then relaxed it for up to 12 steps, towards 0.12 eV/Å. Atoms tagged 0 stayed where the potentials put them, and those tagged 2 moved as one body. The undoped stacks' and crystalline oxides' values were calculated beforehand in our DFT code, with the same PAW files. A threshold shift is the vacuum step of a blank, which is the same stack with a layer of HfO₂, less this stack's. The learned potential is poor for open 4f shells, so it melted Y in place of Dy, and only the DFT relaxation tells the two apart. There Dy is trivalent, with its 4f electrons held in the core, so their levels are left out of the gap.", "check_against_measurements": "This method missed its check: for six elements, differences between mean shifts were 0.32 V off, where 0.25 was allowed and predicting no change gives 0.44. That supports a large change's direction, and not its size. The other quantities are unchecked. Measured with Dy alone, in other stacks: about −0.25 V from a 1 nm cap, of which an unknown share reached the interface (Van Elshocht et al., Journal of Vacuum Science and Technology B 27, 209, 2009).", "limits": "There is no silicon channel, gate metal or fixed charge, and the layer was put at the interface by hand. The potentials have no explicit long-range electrostatics. PET-MAD's energies favour large dipoles more than r²SCAN's do, so it probably exaggerates differences between layers. The slab's free faces can set its gap. The melt's height is fixed by an assumed volume for each oxide, which the added thickness mostly repeats.", "note": "This is one small glass. Its step scatters from glass to glass by 0.6 to 1.2 V, depending on the layer, so only the mean of many is a prediction. A state's shares are as our DFT code divides it among the atoms, and another division would give other shares.", "caution": "Some of these results are doubtful; see the notes after them.", "zero_of_the_shifts": "The blank only adds HfO₂ to HfO₂, which should shift nothing, yet its vacuum step lies 0.26 ± 0.05 V from that of the stack with no layer, for an unknown cause. So the zero of these shifts is unsure by about that much, and those from the blank were mostly more negative than the measured ones.", "threshold_shift_of_all_cells_V": {"mean": -0.403, "standard_error": 0.076, "cells": 128, "mean_from_the_stack_with_no_layer": -0.138}, "r2SCAN": {"vacuum_step_hafnia_less_silica_eV": -1.38, "slab_gap_eV": 4.181, "highest_filled_state_shares": {"O": 0.95, "Si": 0.03, "Hf": 0.01, "Dy": 0.01, "La": 0.01}, "lowest_empty_state_shares": {"O": 0.45, "Si": 0.01, "Hf": 0.43, "Dy": 0.06, "La": 0.05}, "threshold_shift_V": -0.242, "largest_force_left_eV_per_angstrom": 0.08, "dopants": {"Dy": {"effective_coordination_number": 5.4, "oxygen_bond_angstrom": 2.267, "share_of_its_oxygens_on_Si": 0.39, "share_of_its_oxygens_on_Hf": 0.61}, "La": {"effective_coordination_number": 5.23, "oxygen_bond_angstrom": 2.456, "share_of_its_oxygens_on_Si": 0.64, "share_of_its_oxygens_on_Hf": 0.45}}, "Si_O_Si_bridges": 40, "oxygens_on_one_Si": 16, "O_O_bonds": 0}, "structure_from_the_learned_potentials": {"cell_angstrom": [10.5, 10.5, 29.0], "elements": "O Si O Si O O O Si Si Si Si O O O O O O O Si O O O O O O O O Si Si O O O Si Si Si Si O O O O O Si O Si Si O O Si O O O Si Si Si O O Si O O O O O O O O O O Si Si O O Si O O O O Hf O Hf O Hf O O O O O O O Hf O O O O Hf O Hf Hf Hf Hf Hf O O O O O O O O Hf Hf O O O O O O O O Hf Hf O O Hf O Hf O O Hf O Hf O Hf O O Hf O Hf O Hf Hf O Hf O O Dy Dy O O O O Dy O O La O La O Dy Dy O O O Dy O", "tags": "11100011011101111000110011011101001011001111000111100000000100000100000112211211111112122112122122112222121111211122211212222222211211212212112211111111111111111111", "positions_angstrom": [[7.828, 7.692, 15.674], [6.525, 8.872, 12.544], [6.163, 2.968, 9.165], [8.991, 2.382, 6.284], [5.299, 9.043, 7.183], [9.316, 6.219, 5.198], [8.101, 1.606, 12.887], [7.316, 0.935, 11.602], [4.609, 7.704, 7.766], [1.728, 3.23, 10.973], [5.831, 4.374, 9.933], [1.605, 10.142, 9.74], [9.418, 9.768, 7.545], [0.11, 3.452, 11.123], [7.032, 5.42, 9.637], [2.51, 8.246, 11.115], [4.439, 5.052, 9.417], [3.86, 3.095, 8.071], [1.38, 1.75, 6.643], [6.755, 5.609, 5.19], [2.345, 3.494, 12.435], [4.502, 7.705, 9.402], [10.026, 8.776, 5.197], [5.055, 3.831, 5.931], [5.709, 4.106, 11.516], [8.039, 1.527, 10.244], [8.08, 2.36, 7.638], [4.06, 7.737, 10.965], [10.148, 5.07, 11.246], [8.997, 5.099, 12.441], [10.437, 7.407, 7.395], [7.436, 9.839, 11.602], [5.292, 5.45, 5.864], [2.692, 6.386, 6.215], [2.571, 0.81, 9.309], [8.342, 5.941, 8.824], [4.045, 6.406, 11.925], [9.594, 5.533, 9.785], [0.071, 2.704, 6.556], [8.96, 0.892, 5.579], [2.015, 4.218, 9.715], [0.305, 1.036, 16.136], [0.847, 5.861, 11.947], [1.073, 9.024, 10.745], [9.948, 10.167, 6.047], [8.339, 5.241, 7.383], [8.464, 3.611, 5.365], [7.224, 1.778, 8.866], [0.649, 9.52, 12.203], [3.751, 8.804, 16.076], [5.045, 8.749, 11.786], [4.161, 2.634, 6.549], [5.199, 0.071, 7.698], [8.218, 5.172, 5.764], [0.951, 0.298, 6.044], [2.693, 2.35, 5.877], [10.4, 7.28, 5.765], [2.547, 5.174, 7.308], [3.906, 0.121, 8.676], [10.376, 8.403, 9.828], [8.208, 7.57, 8.664], [5.4, 6.366, 7.231], [3.919, 6.022, 5.181], [6.625, 0.3, 8.405], [1.715, 1.569, 8.206], [2.605, 1.837, 10.607], [4.995, 1.237, 6.572], [9.597, 8.398, 8.395], [3.162, 4.442, 8.636], [3.12, 7.67, 7.109], [1.366, 6.71, 5.363], [4.176, 6.25, 13.551], [5.176, 4.077, 17.935], [1.802, 9.713, 23.815], [1.803, 6.216, 23.819], [1.118, 2.387, 15.692], [4.246, 4.525, 19.644], [1.8, 2.713, 23.816], [5.83, 8.216, 15.774], [10.4, 4.307, 17.813], [3.948, 0.82, 19.642], [2.426, 4.13, 19.219], [7.498, 7.58, 12.619], [7.901, 4.174, 19.227], [4.834, 6.416, 16.464], [4.207, 4.466, 21.806], [0.37, 9.683, 20.106], [9.457, 4.471, 21.805], [2.953, 7.964, 23.391], [5.575, 9.806, 20.146], [5.396, 7.14, 14.08], [9.46, 7.963, 21.806], [9.412, 0.446, 15.541], [2.95, 0.964, 23.388], [6.728, 0.966, 22.002], [2.943, 6.85, 16.644], [0.367, 9.714, 22.286], [5.618, 6.215, 22.29], [6.867, 10.005, 18.375], [1.32, 7.985, 19.414], [9.454, 0.97, 21.803], [1.482, 4.466, 22.001], [9.493, 9.718, 23.754], [9.491, 2.718, 23.756], [0.319, 6.316, 20.09], [9.495, 6.215, 23.761], [5.893, 2.666, 14.277], [0.091, 1.376, 17.744], [4.642, 7.996, 19.609], [9.765, 4.494, 19.638], [6.732, 4.467, 22.0], [2.786, 6.877, 14.321], [1.004, 7.846, 17.495], [3.101, 6.918, 18.764], [4.203, 0.965, 21.806], [7.054, 6.215, 23.819], [4.244, 9.716, 23.763], [7.779, 1.198, 19.29], [6.692, 2.788, 18.511], [8.199, 0.966, 23.387], [5.317, 6.192, 20.188], [4.244, 6.213, 23.759], [8.203, 7.964, 23.39], [1.487, 7.965, 22.0], [2.95, 4.463, 23.39], [7.051, 2.717, 23.817], [6.734, 7.964, 22.002], [5.614, 2.716, 22.289], [7.053, 9.714, 23.816], [9.741, 0.759, 19.464], [7.471, 4.986, 14.602], [5.615, 9.714, 22.291], [7.097, 2.623, 16.624], [10.477, 2.65, 20.122], [0.364, 2.716, 22.286], [5.268, 0.93, 18.16], [8.201, 4.466, 23.389], [1.478, 0.965, 21.999], [1.568, 3.374, 17.571], [0.366, 6.216, 22.29], [5.139, 2.698, 20.139], [8.448, 6.611, 14.019], [4.209, 7.971, 21.809], [4.241, 2.715, 23.758], [7.346, 3.674, 12.809], [9.774, 8.677, 16.321], [5.91, 8.228, 18.082], [3.452, 0.732, 14.204], [2.769, 1.6, 18.192], [5.78, 1.386, 11.705], [3.52, 0.45, 16.352], [3.058, 9.419, 19.504], [6.311, 9.573, 14.013], [2.279, 9.286, 13.704], [2.261, 4.958, 16.415], [1.303, 4.972, 14.005], [1.296, 10.23, 15.904], [4.265, 2.383, 12.843], [7.299, 1.033, 14.963], [10.277, 7.071, 14.709], [6.467, 10.107, 16.425], [4.164, 4.705, 14.036], [5.722, 4.361, 15.747], [8.851, 9.613, 18.214]]}, "structure_after_r2SCAN": {"cell_angstrom": [10.5, 10.5, 29.0], "elements": "O Si O Si O O O Si Si Si Si O O O O O O O Si O O O O O O O O Si Si O O O Si Si Si Si O O O O O Si O Si Si O O Si O O O Si Si Si O O Si O O O O O O O O O O Si Si O O Si O O O O Hf O Hf O Hf O O O O O O O Hf O O O O Hf O Hf Hf Hf Hf Hf O O O O O O O O Hf Hf O O O O O O O O Hf Hf O O Hf O Hf O O Hf O Hf O Hf O O Hf O Hf O Hf Hf O Hf O O Dy Dy O O O O Dy O O La O La O Dy Dy O O O Dy O", "tags": "11100011011101111000110011011101001011001111000111100000000100000100000112211211111112122112122122112222121111211122211212222222211211212212112211111111111111111111", "positions_angstrom": [[7.835, 7.58, 15.494], [6.516, 8.721, 12.37], [6.161, 2.971, 9.125], [8.991, 2.382, 6.284], [5.299, 9.043, 7.183], [9.316, 6.219, 5.198], [8.132, 1.362, 12.773], [7.308, 0.784, 11.479], [4.609, 7.704, 7.766], [1.72, 3.163, 10.939], [5.839, 4.365, 9.912], [1.618, 10.089, 9.712], [9.418, 9.768, 7.545], [0.095, 3.352, 11.023], [7.043, 5.413, 9.646], [2.472, 8.115, 11.02], [4.449, 5.05, 9.402], [3.86, 3.095, 8.071], [1.38, 1.75, 6.643], [6.755, 5.609, 5.19], [2.297, 3.385, 12.417], [4.524, 7.677, 9.383], [10.026, 8.776, 5.197], [5.055, 3.831, 5.931], [5.732, 4.04, 11.484], [8.054, 1.517, 10.205], [8.08, 2.36, 7.638], [4.016, 7.612, 10.909], [10.177, 4.985, 11.146], [9.029, 4.982, 12.334], [10.437, 7.407, 7.395], [7.344, 9.688, 11.35], [5.292, 5.45, 5.864], [2.692, 6.386, 6.215], [2.562, 0.776, 9.288], [8.342, 5.941, 8.824], [4.014, 6.258, 11.814], [9.625, 5.494, 9.71], [0.071, 2.704, 6.556], [8.96, 0.892, 5.579], [2.032, 4.185, 9.717], [0.335, 0.899, 15.856], [0.88, 5.751, 11.846], [1.074, 8.975, 10.717], [9.948, 10.167, 6.047], [8.339, 5.241, 7.383], [8.464, 3.611, 5.365], [7.216, 1.778, 8.844], [0.723, 9.481, 12.188], [3.756, 8.624, 15.851], [4.951, 8.628, 11.783], [4.161, 2.634, 6.549], [5.199, 0.071, 7.698], [8.218, 5.172, 5.764], [0.951, 0.298, 6.044], [2.693, 2.35, 5.877], [10.4, 7.28, 5.765], [2.547, 5.174, 7.308], [3.906, 0.121, 8.676], [10.354, 8.386, 9.832], [8.208, 7.57, 8.664], [5.4, 6.366, 7.231], [3.919, 6.022, 5.181], [6.625, 0.3, 8.405], [1.715, 1.569, 8.206], [2.626, 1.79, 10.583], [4.995, 1.237, 6.572], [9.597, 8.398, 8.395], [3.162, 4.442, 8.636], [3.12, 7.67, 7.109], [1.366, 6.71, 5.363], [4.172, 6.038, 13.428], [5.15, 3.882, 17.697], [1.766, 9.554, 23.541], [1.767, 6.056, 23.545], [1.012, 2.317, 15.4], [4.201, 4.38, 19.373], [1.765, 2.554, 23.541], [5.836, 8.022, 15.61], [10.351, 4.15, 17.545], [3.927, 0.677, 19.406], [2.381, 3.966, 18.976], [7.479, 7.427, 12.396], [7.873, 4.043, 18.98], [4.826, 6.243, 16.318], [4.171, 4.307, 21.532], [0.357, 9.53, 19.833], [9.421, 4.312, 21.53], [2.917, 7.805, 23.117], [5.559, 9.645, 19.891], [5.437, 6.886, 13.945], [9.425, 7.804, 21.532], [9.44, 0.256, 15.31], [2.914, 0.805, 23.114], [6.692, 0.807, 21.728], [2.932, 6.669, 16.432], [0.331, 9.554, 22.012], [5.582, 6.056, 22.016], [6.852, 9.855, 18.145], [1.324, 7.83, 19.165], [9.418, 0.811, 21.529], [1.446, 4.307, 21.727], [9.458, 9.558, 23.48], [9.456, 2.559, 23.481], [0.295, 6.169, 19.819], [9.459, 6.056, 23.487], [5.987, 2.537, 14.105], [0.119, 1.23, 17.474], [4.638, 7.825, 19.356], [9.739, 4.357, 19.37], [6.696, 4.308, 21.726], [2.805, 6.675, 14.194], [1.033, 7.704, 17.243], [3.087, 6.726, 18.568], [4.168, 0.806, 21.531], [7.018, 6.056, 23.544], [4.208, 9.557, 23.489], [7.772, 1.035, 19.064], [6.679, 2.63, 18.307], [8.163, 0.807, 23.113], [5.309, 6.026, 19.921], [4.208, 6.054, 23.485], [8.168, 7.805, 23.116], [1.451, 7.806, 21.725], [2.914, 4.304, 23.115], [7.015, 2.558, 23.542], [6.698, 7.805, 21.727], [5.578, 2.557, 22.015], [7.017, 9.555, 23.542], [9.734, 0.607, 19.18], [7.547, 4.794, 14.447], [5.579, 9.555, 22.016], [7.133, 2.431, 16.444], [10.463, 2.5, 19.834], [0.328, 2.557, 22.012], [5.271, 0.802, 17.961], [8.166, 4.307, 23.115], [1.442, 0.806, 21.725], [1.51, 3.183, 17.351], [0.33, 6.057, 22.016], [5.104, 2.549, 19.898], [8.399, 6.46, 13.84], [4.173, 7.812, 21.534], [4.205, 2.556, 23.484], [7.43, 3.464, 12.647], [9.816, 8.539, 16.059], [5.945, 8.052, 17.862], [3.603, 0.666, 14.094], [2.772, 1.447, 17.94], [5.8, 1.305, 11.593], [3.669, 0.269, 16.206], [3.062, 9.261, 19.21], [6.355, 9.389, 13.847], [2.487, 9.198, 13.534], [2.232, 4.785, 16.228], [1.168, 4.805, 13.955], [1.382, 10.142, 15.647], [4.293, 2.347, 12.743], [7.303, 0.851, 14.797], [10.229, 6.852, 14.54], [6.32, 9.976, 16.227], [4.208, 4.499, 13.903], [5.785, 4.208, 15.559], [8.837, 9.477, 17.935]]}, "notes_on_the_results": {"known_limit": "Where our DFT code holds a lanthanide's 4f shell in the core, it uses pslibrary's PAW files with an added f projector. That projector was set by agreement with VASP, so a repeat in VASP isn't wholly independent. "}, "run_times": ["melt and quench of 2 cells with the learned potential PET-MAD, 64 runs (164 atoms): 2,496 to 7,906 s each on 4 vCPUs (AMD EPYC, Intel Xeon).", "r²SCAN relaxation in our DFT code, 128 runs (164 atoms): 144 to 1,318 s each on 16 vCPUs (AMD EPYC, Intel Xeon).", "HSE06 single point in our DFT code, 4 runs (164 atoms): 440 to 667 s each on 16 vCPUs (AMD EPYC)."]}